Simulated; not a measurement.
{"formula": "Pd5AuAl", "space_group": "P4/mmm", "property": "Bader charges", "method": {"name": "r²SCAN, with Bader's analysis of the density", "program": "our DFT code", "known_error": "In our tests on over 100 crystals, our DFT code's and VASP's mean charges of an element differed by 0.01 e in the median, and by about 0.3 e at most, in perchlorates, where our DFT code's match a calculation with all the electrons."}, "notes": ["Sites are numbered by element in the order of the structure's list, and are given only where an element's atoms differ by 0.05 e or more.", "A Bader charge is not an oxidation state: in a salt it's usually smaller, and in an alloy it also counts how the atoms share the space.", "Our own script averages the atoms' charges, and gives any maximum of the density on a bond between two like atoms of a non-metal or metalloid to those atoms.", "Electrons between the atoms, as in an electride, count as an atom's unless the density has a maximum there.", "The values leave out spin–orbit coupling."], "values": {"mean_charges_e": {"Pd": -0.37, "Au": -0.17, "Al": 2.04}, "charges_of_unlike_sites_e": {"Pd1": -0.01, "Pd2": -0.46}, "mean_basin_volumes_Å3": {"Pd": 17.5, "Au": 17.8, "Al": 5.3}}, "structure": {"cell": {"a": 3.997, "c": 6.91}, "sites": [["Pd", "1a", 0, 0, 0], ["Pd", "4i", 0, 0.5, 0.2893], ["Au", "1c", 0.5, 0.5, 0], ["Al", "1b", 0, 0, 0.5]], "relaxed_in": "r²SCAN", "starting_structure": "a calculated one from the Alexandria database"}, "ground_state": {"method": "r²SCAN", "program": "our DFT code", "energy_above_hull_meV_per_atom": 81, "magnetic_order": "none"}, "run_times": {"this_property": ["Our DFT code, r²SCAN single point with Bader charges (7 atoms, 810 k-points): 25 s on 4 vCPUs (Intel Xeon)."]}}